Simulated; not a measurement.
{"formula": "ZnSnSbAs", "space_group": "Cc", "property": "point defect", "of": {"defect": "Zn vacancy"}, "method": {"name": "HSE06 supercell at one k-point, with the atoms held where r²SCAN+rVV10 left them after a search in PBEsol, and corrected for its size", "program": "VASP 6.6.1, with our DFT code for the band gap and the permittivities, our DFT code for the step to the valence-band top, and pydefect 0.10.1 for the correction", "known_error": "This sort of defect wasn't checked systematically, but donors' levels deeper than 0.1 eV were 0.3 eV from measured ones on average, and anion vacancies' 0.5 eV. Any check of this hybrid's levels against measurement, here or in the notes, used r²SCAN's step from the supercell's highest filled level to the valence-band top. None was repeated with the hybrid's own step, which is used here. That step is calculated in our DFT code, and is taken to be the same in VASP."}, "notes": ["At a charge of 0 or above, the vacancy's holes can bond the anions around it in many ways. So further starting structures brought those anions together, or moved one towards the empty site. The most promising new structures, if any, were also relaxed in r²SCAN+rVV10, and count where it finds them clearly lower. A still lower one isn't ruled out.", "Only the nearest neighbours are listed, so longer bonds may be left out.", "The remaining notes are on the crystal's structure and ground state.", "The ground state's two gaps alone don't show whether spin–orbit coupling has inverted the bands.", "With spin–orbit coupling a gap in r²SCAN+rVV10 is usually too narrow, unless the bands are inverted, so it needn't be nearer the real one than the gap without."], "caution": "Some of these results are doubtful; see the notes after them.", "structure": {"cell": {"a": 8.575, "b": 8.574, "c": 7.418, "beta": 125.18}, "sites": [["Zn", "4a", 0, 0.1393, 0], ["Sn", "4a", 0.025, 0.3851, 0.5], ["Sb", "4a", 0.1249, 0.1114, 0.7507], ["As", "4a", 0.1498, 0.3632, 0.2494]], "relaxed_in": "r²SCAN+rVV10", "starting_structure": "a calculated one from the Open Quantum Materials Database"}, "values": {"host_band_gap_eV": 0.51, "stable_charges": [0, -2], "further_charges_may_be_stable": true, "transition_levels": [{"charges": "0/-2", "above_valence_band_eV": 0.14, "below_conduction_band_eV": 0.37}]}, "ground_state": {"method": "r²SCAN+rVV10", "program": "our DFT code", "energy_above_hull_meV_per_atom": 12, "magnetic_order": "none"}, "notes_on_the_results": {"notes": ["Charges from +2 to −2 were calculated, in a supercell of 48 atoms whose images lie 11.3 Å apart. There, at one mean-value k-point, away from Γ, VASP relaxed 30 defect structures with PBEsol, and then, with r²SCAN+rVV10, the best at each charge that the defect held. A relaxation stops, often at its first step in the second functional, once it is predicted to gain under 4 meV more in the first or 8 meV in the second, and that gain is counted. One that runs out of steps may have up to 50 meV left. The size correction (after Kumagai and Oba) uses a static permittivity of 14.4 to 17.0 by axis, from our DFT code's perturbation theory with r²SCAN. That functional gives this crystal a direct gap of only 0.19 eV, so the permittivity is a rough one, from a coarse k-mesh that avoids the points of high symmetry.", "VASP then ran HSE06 on four of the defect's structures and on the perfect cell, with the atoms held. Those are the states that were stable in r²SCAN or might become so, and the hybrid hasn't tested any other charge. The valence-band top is the perfect cell's highest level, moved by HSE06's own step from its k-point to the true top, and the gap of 0.5 eV is HSE06's by our DFT code. These values leave out spin–orbit coupling, which narrows the ground state's gap by 0.11 eV. The step from the perfect cell's highest filled level to the valence-band top is 0.65 eV, by two HSE06 runs in our DFT code on r²SCAN+rVV10's structures: the perfect supercell at its one k-point, and the crystal's own cell on a k-mesh. Having only one k-point shifts that level, usually downwards through the exact exchange, and counting the step from it cancels that error.", "A hybrid can put a charge's structures and spins in another order than r²SCAN+rVV10 does, and tends to favour bonds between anions. So any other one that r²SCAN+rVV10 had relaxed was to be repeated too, if by r²SCAN+rVV10's differences of energy it would come within 0.2 eV of being stable in HSE06, within 0.5 eV at a charge that HSE06 hadn't yet run, or within 0.8 eV where it has more such bonds than r²SCAN+rVV10's choice. None came so near.", "As the Fermi level rises through the gap, the defect's charge goes from 0 to −2. (0/−2) lies 0.14 eV above the valence-band top and 0.37 eV below the conduction-band bottom. It takes more than one electron at once, but there the charge −1 lies 0.08 eV higher by a hydrogen-like estimate, so near that a negative U isn't shown.", "Counting from the valence-band top, the study from r²SCAN+rVV10's energies, in the same gap, has (0/−2) at 0.08 eV.", "At a charge of −2, its 2 nearest As (at first 2.46 Å away) move about 0.2 Å inwards, and its 2 nearest Sb (at first 2.63 Å away) move about 0.4 Å inwards. At a charge of 0, one Sb atom nearby moves 1.9 Å towards the site, and then has 2 As at 2.73 to 2.80 Å and 1 Sb at 2.93 Å.", "Separate calculations, on this crystal or similar ones, suggest that, at a charge of +2, the vacancy may have a lower structure than this search found, in which an atom of another element has left its own site for the empty one. So the values that this is estimated to change most aren't given, and others may be off by some tenths of an eV. The other values and notes are for the structures that were found, which may persist behind a barrier that wasn't calculated.", "The remaining notes are on the crystal's structure and ground state.", "In r²SCAN+rVV10, a gap as narrow as this crystal's is often half the real one, or less."]}, "run_times": {"this_property": ["Our DFT code, r²SCAN single point, 2 runs (8 atoms): 11 s (45 k-points) and 29 s (180 k-points) on 4 vCPUs (AMD EPYC).", "Our DFT code, r²SCAN single point with band energies (8 atoms, 5×5×5 k-mesh, bands at 194 k-points): 17 s on 16 vCPUs (AMD EPYC).", "Our DFT code, r²SCAN single point with band energies, 2 runs (8 atoms, 5×5×5 k-mesh): 19 s (bands at 5 k-points) and 26 s (bands at 20 k-points) on 4 vCPUs (AMD EPYC).", "Our DFT code, HSE06 single point with band energies, 2 runs (8 atoms, 75 k-points): 2.2 min (bands at 3 k-points) and 3.0 min (bands at 5 k-points) on 16 vCPUs (AMD EPYC).", "Our DFT code, r²SCAN single point with band energies (8 atoms, 75 k-points, bands at 4 k-points): 13 s on 4 vCPUs (AMD EPYC).", "Our DFT code, r²SCAN DFPT permittivity and Born charges with their ground state (8 atoms, 36 k-points): 1.9 min on 16 vCPUs (AMD EPYC).", "Our DFT code, r²SCAN DFPT Γ-point phonons with their ground state (8 atoms, 36 k-points): 28 s on 16 vCPUs (AMD EPYC).", "pydefect, finite-size charge corrections, 24 runs: 1 to 3 s each on 4 vCPUs, summing to 49 s.", "Our DFT code, HSE06 single point of the perfect supercell for the step to the valence-band top (48 atoms, 1 k-point): 22 s on 16 vCPUs (Intel Xeon).", "Our DFT code, HSE06 single point with band edges for the step to the valence-band top (8 atoms, 100 k-points): 20 s on 16 vCPUs (Intel Xeon).", "Its runs, timed or not, include those on the perfect crystal, and the semilocal search for the defect's structures."]}}